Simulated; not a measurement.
{"formula": "InSe", "space_group": "R3m", "property": "effective masses", "method": {"name": "r²SCAN+rVV10 without spin–orbit coupling or phonons, as the bare bands' conductivity masses, averaged over each edge's carriers at 300 K", "program": "The DFT code and BoltzTraP2 26.3.1", "known_error": "In our tests against HSE06 with spin–orbit coupling, r²SCAN's mean masses were 8% off for the electrons of 12 semiconductors and 13% off for the holes of nine, which were mostly too light."}, "notes": ["A carrier's mass is the harmonic mean over directions.", "The distance to the next band is the least at one k-point, among the states within 0.1 eV of the edge.", "Spin–orbit coupling on its heavy atoms can change the masses markedly.", "Coordinates of k are in the reciprocal axes of the conventional cell."], "caution": "The crystal's structure or ground state is in some doubt; see the notes after the results.", "structure": {"cell": {"a": 4.019, "c": 25.252}, "sites": [["In", "3a", 0, 0, 0], ["In", "3a", 0, 0, 0.1103], ["Se", "3a", 0, 0, 0.2832], ["Se", "3a", 0, 0, 0.4938]], "relaxed_in": "r²SCAN+rVV10", "starting_structure": "a calculated one from the Materials Project"}, "values": {"electron_mass_mₑ": 0.12, "electron_masses_by_direction_mₑ": {"in the ab plane": 0.15, "along c": 0.095}, "electron_density_of_states_mass_mₑ": 0.12, "effective_density_of_conduction_states_at_300_K_per_cm3": 1.1e+18, "conduction_bottom_at": "zone-boundary point k = (0, 0, 1.5)", "distance_to_the_next_conduction_band_eV": 1.64, "hole_mass_mₑ": 0.3, "hole_masses_by_direction_mₑ": {"in the ab plane": 1.6, "along c": 0.11}, "hole_density_of_states_mass_mₑ": 0.67, "effective_density_of_valence_states_at_300_K_per_cm3": 1.4e+19, "valence_top_at": "zone-boundary point k = (0, 0, 1.5)", "distance_to_the_next_valence_band_eV": 1.12}, "measured": ["Measured: electron mass 0.141 m_e (γ, in the basal plane, cyclotron resonance).", "Measured: electron mass 0.138 m_e (gamma polytype, rhombohedral, in the basal plane, cyclotron mass measurement).", "Measured: electron mass 0.081 m_e (layered, along c, cyclotron resonance).", "Measured: electron mass 0.141 m_e (in the basal plane).", "Measured: electron mass 0.08 m_e (gamma-rhombohedral, along c, quoted measured value from earlier work).", "Measured: hole mass 0.17 m_e (gamma-rhombohedral, along c, quoted measured value from earlier work).", "Measured: hole mass 0.73 m_e (3-layer polytype, in the basal plane, photoluminescence of acceptor levels)."], "ground_state": {"method": "r²SCAN+rVV10", "program": "dft", "energy_above_hull_meV_per_atom": 0, "magnetic_order": "none"}, "notes_on_the_results": {"notes": ["The remaining notes are on the crystal's structure and ground state.", "At its size, the gap in r²SCAN+rVV10 is typically 20 to 40% too narrow, by our tests, and can be under half the real one."]}, "run_times": {"this_property": ["r²SCAN+rVV10 single point with band energies, 4 runs (4 atoms, 242 k-points): from 12 s (bands at 50 k-points) to 23 s (bands at 244 k-points) on 4 vCPUs (Intel Xeon), summing to 67 s.", "r²SCAN+rVV10 single point with band energies, 2 runs (4 atoms, 242 k-points, bands at 320 k-points): 7 to 13 s each on 16 vCPUs.", "BoltzTraP2, band interpolation and Boltzmann transport (4 atoms, 2 bands, 483 irreducible k-points): 17 s on 4 vCPUs (Intel Xeon).", "Together these used 11 vCPU-minutes."]}}